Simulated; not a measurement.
{"formula": "Hf2SnC", "space_group": "P6_3/mmc", "property": "band gap", "method": {"name": "HSE06, without phonons or spin–orbit coupling", "program": "dft", "known_error": "In our tests HSE06 closed several narrow gaps, of up to 0.3 eV, and an optical one of 0.75 eV. A zero can also be false where the real crystal has a lower symmetry."}, "values": {"band_gap_eV": 0.0, "band_gap_with_spin_orbit_eV": null}, "structure": {"cell": {"a": 3.329, "c": 14.431}, "sites": [["Hf", "4f", "1/3", "2/3", 0.585], ["Sn", "2c", "1/3", "2/3", 0.25], ["C", "2a", 0, 0, 0]], "relaxed_in": "r²SCAN", "starting_structure": "a calculated one from the Materials Project"}, "ground_state": {"method": "r²SCAN", "program": "dft", "energy_above_hull_meV_per_atom": 0, "band_gap_eV": 0.0, "band_gap_with_spin_orbit_eV": 0.0, "magnetic_order": "none"}, "notes_on_the_results": {"notes": ["HSE06 with spin–orbit coupling wasn't run, since so plain a metal would have no gap with it either."]}, "run_times": {"this_property": ["HSE06 single point with band energies (8 atoms, 128 k-points, bands at 5 k-points): 81 s on 16 vCPUs (AMD EPYC)."]}}